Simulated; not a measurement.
{"formula": "Zr(PO4)F", "space_group": "C2/c", "property": "point defect", "of": {"defect": "Nb on Zr's site"}, "method": {"name": "r²SCAN supercell at one k-point, searched from several starting structures in PBEsol, relaxed in VASP, given its energies by single points in our DFT code, corrected for its size, and set against HSE06's band edges", "program": "VASP 6.6.1 for the supercells' structures, with our DFT code for their energies, our DFT code for the band edges and the permittivity, and pydefect 0.10.1 for the correction", "known_error": "Twenty donors' levels were 0.15 eV from measured ones on average, but the seven deeper than 0.1 eV were 0.4 off and the worst 1.4; formation energies were 0.5 eV off for Schottky and Frenkel pairs, nearly all in halides, and a like calculation of neutral oxygen vacancies was 0.8 eV off. All those tests but the oxygen vacancies' had VASP's energies for the supercells, and not our DFT code's. The cells weren't relaxed again in our DFT code, which would usually change the energies only slightly. A capture's relaxation and emission peak are more sensitive to that."}, "notes": ["Charges from +1 to −3 were calculated, in a supercell of 70 atoms whose images lie 10.7 Å apart. There, at one mean-value k-point, away from Γ, VASP relaxed 23 defect structures with PBEsol, and then, with r²SCAN, the best at each charge that the defect held. A relaxation stops, often at its first step in the second functional, once it is predicted to gain under 4 meV more in the first or 8 meV in the second, and that gain is counted. One that runs out of steps may have up to 50 meV left. The size correction (after Kumagai and Oba) uses a static permittivity of 7.9 to 10.6 by axis.", "Where Nb has a partly filled d or f shell, its levels are less sure, since r²SCAN misplaces such a shell.", "The remaining notes are on the crystal's structure and ground state.", "The gap in r²SCAN is typically 20 to 30% too narrow, by our tests."], "caution": "Some of these results are doubtful; see the notes after them.", "structure": {"cell": {"a": 7.717, "b": 7.373, "c": 7.715, "beta": 117.81}, "sites": [["Zr", "4c", 0.25, 0.25, 0], ["P", "4e", 0, 0.1303, 0.25], ["O", "8f", 0.0978, 0.2494, 0.1585], ["O", "8f", 0.1553, 0.0084, 0.408], ["F", "4e", 0, 0.6632, 0.25]], "relaxed_in": "r²SCAN", "starting_structure": "a guess, made by putting other elements into another crystal's structure, and relaxing or resizing it with learned potentials"}, "values": {"host_band_gap_eV": 6.13, "stable_charges": [1, 0, -1], "transition_levels": [{"charges": "+1/0", "above_valence_band_eV": 3.75, "below_conduction_band_eV": 2.38}, {"charges": "0/-1", "above_valence_band_eV": 4.95, "below_conduction_band_eV": 1.18}], "formation_energy_with_fermi_level_at_valence_band_top_eV": {"+1": -2.95, "0": 0.8, "-1": 5.75, "-2": 12.03, "-3": 18.8}, "formation_energy_with_fermi_level_in_mid_gap_eV": 0.12, "growth_for_these_energies": {"favours_the_defect": "most", "chemical_potentials_from_elements_at_0_K_eV": {"Nb": -2.08, "Zr": -4.86}, "in_equilibrium_with": ["the phases into which the crystal would decompose, in its place", "solid ZrP₂O₇ (structure by analogy)", "solid Zr₂O(PO₄)₂ from the Materials Project", "solid NbP from the Materials Project", "solid ZrNb(PO₄)₃ from the Materials Project"]}, "unpaired_electrons": {"+1": 0, "0": 1, "-1": 2}, "capture_of_a_carrier": {"charge_before": 0, "captures": "hole", "zero_phonon_line_eV": 3.75, "relaxation_energy_eV": 1.15, "mean_phonon_energy_meV": 99, "huang_rhys_factor": 11.6, "classical_barrier_to_nonradiative_capture_eV": 1.47, "emission_peak_if_radiative_eV": 2.6, "emission_width_at_300_K_eV": 0.81}}, "ground_state": {"method": "r²SCAN", "program": "our DFT code", "energy_above_hull_meV_per_atom": 7, "magnetic_order": "none"}, "notes_on_the_results": {"notes": ["Aligned by the mean electrostatic potential, HSE06's valence-band top lies 0.80 eV below r²SCAN's, and its conduction-band bottom 0.42 eV above r²SCAN's, whose gap is 4.91 eV with the supercell's settings. Unless it is said below, a deep level stays put while those edges move, so its depth changes by that edge's shift.", "The formation energies and levels are from single points in our DFT code with r²SCAN, at the same k-point, on the structures that VASP relaxed: the perfect cell's and the defect's at charges of +1, 0, −1, −2 and −3. The elements' energies are our DFT code's too, as the chemical potentials are. The structures, the spins, the orbitals that decide which states count and the relaxation that follows a capture are VASP's. So are r²SCAN's own gap and band edges above, and the energy by which the perfect crystal traps a carrier, which therefore compares only roughly with the energies here.", "At a charge of +1, it has 4 O at 1.97 Å and 2 F at 2.02 Å, where Zr had 4 O at 2.05 Å and 2 F at 2.09 Å. At a charge of 0, with one unpaired electron and 88% of the atoms' spin on one Nb, it has 4 O at 2.00 to 2.06 Å and 2 F at 2.10 Å, where Zr had 4 O at 2.05 Å and 2 F at 2.09 Å. At a charge of −1, with two unpaired electrons and 94% of the atoms' spin on one Nb, it has 4 O at 2.11 Å and 2 F at 2.20 Å, where Zr had 4 O at 2.05 Å and 2 F at 2.09 Å.", "At a charge of −3 it or the atoms near it can rearrange, but the best such structure that was found misses being stable by 0.78 eV where it comes nearest: it has 4 O at 2.07 to 2.22 Å and 1 F at 2.09 Å, where Zr had 4 O at 2.05 Å and 2 F at 2.09 Å (of which 1 F is now 2.61 Å away), and lies 0.6 Å off the site, and one F atom has moved 0.9 Å off its site.", "These energies put the crystal 7 meV per atom above its competing phases of other formulas, which is within the functional's error, so it is taken as level with them, which narrows the chemical potentials' range or fixes them.", "At a charge of 0 the defect can capture a hole from the valence-band top, which frees 3.75 eV. The atoms then move, by 1.4 amu^½ Å in mass-weighted distance, and give 1.15 eV to phonons, so the emission peaks at 2.60 eV. Of that relaxation, 0.47 eV is the correction for the cell's size, mostly for the ions' polarisation beyond it. The motion and its forces are only those within the cell. By the forces that set off that motion, the phonons' mean energy is 99 meV, and so the Huang–Rhys factor is 12. That makes the band 0.80 eV wide at half its height in the cold, and 0.81 eV at 300 K. The two states' parabolas cross 1.5 eV up, which is the classical barrier to capture without light. Any error in HSE06's gap passes into these energies. Stiff modes rule the phonons' mean energy, so the Huang–Rhys factor is a lower bound. This isn't the light of a transition within Nb's own d or f shells, which wasn't calculated. The hole is taken from its band's edge, though by this method it first traps itself in this crystal, by 0.98 eV, which would lower the zero-phonon line by as much. In our tests in GaN, this method's emission peaks were 0.15 to 0.9 eV too low.", "F₂ and O₂ are taken as no richer than at 1000 K and 1 bar, and all else is at 0 K. With the Fermi level less than 2.95 eV above the valence-band top, or less than 0.38 eV below the conduction-band bottom, its energy is below zero, so it would form until it had pushed the Fermi level back.", "The size correction reaches 1.7 eV, so the energy at a charge of −3 is less sure. Each charge's spin was chosen at a k-point that splits degenerate levels, and in PBEsol unless another came close there, so a higher one may be the true one. Only the nearest neighbours are listed, so longer bonds may be left out. HSE06 often makes so wide a gap too narrow, by a few tenths of an eV or, in the widest, by over 2 eV, so levels may lie further from one edge or both than is given, and one just inside the true gap may be missed. The edges' error also passes into the formation energies of charged states, and of those with a shallow or localised carrier."]}, "run_times": {"this_property": ["Our DFT code, r²SCAN single point (14 atoms, 45 k-points): 8 s on 4 vCPUs (Intel Xeon).", "Our DFT code, HSE06 single point with band energies (14 atoms, 45 k-points, bands at 5 k-points): 53 s on 16 vCPUs (Intel Xeon).", "Our DFT code, r²SCAN single point with band energies (14 atoms, 96 k-points, bands at 4 k-points): 11 s on 4 vCPUs (Intel Xeon).", "Our DFT code, r²SCAN DFPT Γ-point phonons, permittivity and Born charges with their ground state (14 atoms, 45 k-points, further k-points of its own for the field's response): 35 s on 16 vCPUs (Intel Xeon).", "pydefect, finite-size charge corrections, 27 runs: 1 to 3 s each on 4 vCPUs, summing to 63 s.", "Our DFT code, r²SCAN single point, 6 runs (70 atoms, 1 k-point): from 17 s to 50 s (both of those: charged cell) on 4 vCPUs (Intel Xeon), summing to 3.8 min.", "Its runs, timed or not, include those on the perfect crystal, and any on an element, but not those behind its hull of competing phases."]}}